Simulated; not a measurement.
{"formula": "TaNbC", "space_group": "C2/m", "property": "optical response and colour of a metal", "method": {"name": "r²SCAN", "program": "dft", "known_error": "In our tests on 21 metals, its reflectance near 633 nm missed the measured one by 4 percentage points in the median, but by 19 to 28 in copper, TiN and AuAl₂, and in an earlier test by 38 in VN."}, "notes": ["The spectrum is that of independent particles, without local fields or spin–orbit coupling. The free electrons' damping isn't calculated, but taken as 0.1 eV. The transitions between bands are smeared by 0.1 eV, and their lifetimes, which would smooth peaks and dips, are left out.", "A reflectance is a flat surface's at normal incidence, and the colour is that of its mirror reflection in daylight. They and ε are means over polarisations. The film is free-standing and has that mean ε, and the sunlight is AM1.5G. The sphere is far smaller than the wavelength, and a value for a range is a mean over photon energy.", "The lowest plasmon is taken as the first energy at which ε₁ rises through zero with an ε₂ under 2, or under 5 if that zero is sharp. The strongest peak of energy loss can lie far higher. Over 8 eV ε₁ often grazes zero, so the plasmon can be many eV wide, and another zero could have counted. Its energy hasn't been tested against measurement."], "structure": {"cell": {"a": 11.3, "b": 3.121, "c": 5.409, "beta": 118.59}, "sites": [["Ta", "4i", 0.1239, 0, 0.4574], ["Nb", "4i", 0.3758, 0, 0.0427], ["C", "4i", 0.2507, 0, 0.2532]], "relaxed_in": "r²SCAN", "starting_structure": "a calculated one from the Alexandria database"}, "values": {"unscreened_plasma_energy_of_free_electrons_eV": 3.41, "least_unscreened_plasma_energy_over_polarisations_eV": 3.27, "polarisation_of_plasmon_and_onset": "none, as they are those of the mean ε", "lowest_plasmon_eV": 22.17, "interband_onset_eV": null, "reflectance_percent": {"450 nm": 49, "550 nm": 50, "633 nm": 52, "650 nm": 52}, "permittivity_at_633_nm": {"ε1": 5.7, "ε2": 22}, "interband_ε2": {"0.5 eV": 52, "0.75 eV": 46, "1 eV": 36, "1.25 eV": 28, "1.5 eV": 24, "2 eV": 21, "3 eV": 16, "5 eV": 13}, "colour_CIELAB": {"L*": 76, "a*": 1, "b*": 2, "C*": 2}, "sunlight_absorbed_by_an_opaque_piece_percent": 46, "daylight_through_a_10_nm_film_percent": 22, "width_of_hyperbolic_range_eV": 0.0, "absorption_of_a_small_sphere_in_water_um2_per_um3": {"400 to 700 nm": 12, "700 to 1350 nm": 4.9}, "mean_interband_ε2_from_800_to_2500_nm": 37}, "ground_state": {"method": "r²SCAN", "program": "dft", "energy_above_hull_meV_per_atom": 4, "magnetic_order": "none"}, "notes_on_the_results": {"notes": ["The free electrons' plasma energy is 3.41 eV (3.6 nearly perpendicular to the bc plane, 3.4 at 8° from c and 3.3 along b). The mean ε₁ first rises through zero at 0.49 eV, but with an ε₂ of 61 that is too damped to count as a plasmon. The lowest zero that is sharp, or has little loss, is the plasmon at 22.17 eV.", "The mean ε₂ of the transitions between bands is already over 1 at 0.3 eV, the lowest energy that is looked at, so no onset is given. A clear window, in which it stays under 1 just above the plasmon, is looked for only where the plasmon lies under 5 eV.", "At 633 nm, depending on the polarisation, the reflectance runs from 49 to 53%, a contrast of 4 points.", "The absorption of a small sphere of it in water has no strong, clear peak between 0.5 and 5 eV, but rises to 39 μm² per μm³ by 5 eV. The sphere's plasmon needs ε₁ near −3.5 and a small ε₂.", "From 4.46 eV to 6.33 eV, ε₁ is negative for one polarisation and positive for another, and that is the widest of several such stretches. But to count as hyperbolic it has to be larger in size than ε₂ in both, and no such range is 0.05 eV wide. Within that stretch it comes nearest at 5.64 eV, where ε is −3.3 + 11i along c and 2.4 + 10i perpendicular to the bc plane."]}, "run_times": {"this_property": ["r²SCAN single point with independent-particle optics (6 atoms, 768 k-points, 47 empty bands): 66 min on 4 vCPUs (AMD EPYC)."]}}